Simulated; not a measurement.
{"reaction": "Al(SMe)3 → Al(SMe)2 + SMe", "what": "Loss of SMe from tris(methanethiolato)aluminium as a radical, in the gas", "ligands": {"SMe": "methanethiolato"}, "about": "Each species is calculated as one uncharged molecule in vacuum, in its lowest form found, whatever its form in a real solid, liquid or vapour. Molecules are chosen to fill series, and some have never been made.", "series": ["Loss of SMe from M(SMe)3 as a radical, in the gas", "Loss of X from AlX3 as a radical, in the gas", "Loss of SMe from Al(SMe)Z2 as a radical, in the gas"], "method": {"program": "Our DFT code, in Gaussian basis sets, with all electrons and scalar relativity (X2C).", "structures": "Shapes, conformers and spins were searched with the learned potential OrbMol-v2. The lowest few of each spin were then relaxed in PBE0-D3(BJ), which also gave the harmonic vibrations. That used x2c-TZVPPall on C and H, and the energies' basis on other atoms.", "energies": "Single points on those structures, each with a search for lower electronic states, in x2c-TZVPPall (quadruple zeta from K on) with added diffuse functions, and with no counterpoise correction. Open shells are unrestricted, and so is a singlet where that lowers it. Each species has the spin that is lowest in ωB97M-V, which is the main method. ωB97M(2) is a double hybrid.", "CCSD(T)": "On restricted Hartree–Fock orbitals, in x2c-TZVPPall, plus MP2's change on going to x2c-QZVPPall with added diffuse functions. Hf to Hg instead have cc-pwCVTZ-PP and cc-pwCVQZ-PP, with core potentials. The valence is correlated, with any shells just under it, and the rest is frozen. It isn't extrapolated to a complete basis.", "ωB97M-V in PySCF": "A repeat in a second code, PySCF, on the same structures, in def2-TZVPPD, which has core potentials beyond Kr and otherwise no relativity.", "thermal_terms": "An ideal gas at 1 bar, of rigid rotors with PBE0-D3(BJ)'s unscaled harmonic vibrations. The entropy of modes under about 100 cm⁻¹ is damped by Grimme's formula. Only one conformer counts, so entropies and free energies of floppy molecules are rough. All the methods share these terms, and the spin–orbit shift.", "charges_and_bond_orders": "Intrinsic charges and spin populations come from our DFT code's own form of intrinsic atomic orbitals, and bond orders are Wiberg–Mayer indices in similar orbitals.", "spin_orbit_coupling": "Only degenerate radicals' first-order lowering is counted, from their PBE0 orbitals, or for a free atom from our DFT code's built-in PBE atom."}, "check_against_measurements": "This reaction counts as unchecked, as the check had too few cases like it. On 36 measured main-group bond enthalpies (nearly all to H, halogens or alkyls, and none of them to Ga or In), ωB97M-V is off by a mean of 10 kJ/mol (3.1%), and passes the marks that were set beforehand.", "check_of_the_search": "Of 139 random reactions that were searched again, with 2.5 times the effort and other random starts, 0 of 263 species and 2 of 32 saddles came out over 4 kJ/mol lower. The largest fall in a barrier was 41 kJ/mol (13%). The reaction enthalpies moved by a mean of 0.1 kJ/mol (0.04%). That leaves out 1 whose repeat hadn't ended.", "products_less_reactants": {"enthalpy_at_298_K_kJ_per_mol": {"ωB97M-V": 374.2, "PBE0-D3(BJ)": 354.2, "r²SCAN-D4": 350.7, "ωB97M(2)": 370.4, "CCSD(T)": 367.3, "ωB97M-V in PySCF": 374.0}, "agreement": "The 6 values agree on its sign. They span 23 kJ/mol, or 6% of ωB97M-V's.", "its_parts_kJ_per_mol": {"ωB97M-V electronic energy": 386.9, "spin–orbit shift": -2.2, "PBE0-D3(BJ) zero-point energy": -11.5, "heating to 298 K": 1.0}, "PBE0-D3(BJ)_entropy_at_298_K_J_per_mol_K": 181, "ωB97M-V_Gibbs_energy_at_1_bar_kJ_per_mol": {"298 K": 320, "500 K": 281, "700 K": 242}, "D3(BJ)_dispersion's_part_of_PBE0's_value_kJ_per_mol": 11.4}, "the_broken_bond_in_PBE0-D3(BJ)": {"ligand": "SMe", "distances_Å": {"Al–S": 2.173}, "bond_order": 1.03, "relaxed_force_constant_N_per_m": 225, "ligand's_intrinsic_charge_e": -0.24, "ligand's_Bader_charge_e": -0.75, "electronic_energy_to_part_the_unrelaxed_fragments_kJ_per_mol": 369, "their_relaxation_afterwards_kJ_per_mol": {"the rest": -2, "the ligand": -2}}, "ceilings_on_the_rate": {"method": "A rough ceiling, as no path was searched: the equilibrium constant, times the rate at which the two products would rejoin if every collision of hard spheres 5 Å across did so, and at most kT/h. A barrier to rejoining, a change of spin or the need to line up makes the real rate lower, perhaps by powers of ten. It's the forward rate alone, in the high-pressure limit, so a small molecule at a reactor's pressure can be far slower, and a surface far faster. The rates aren't checked against measurements, and an error of 10 kJ/mol changes one 8-fold at 300 °C. The methods share their entropies, whose error can be tenfold too, and isn't in the spread.", "200 °C": {"log10_of_the_rate_per_s": {"ωB97M-V": -21.8, "PBE0-D3(BJ)": -19.6, "r²SCAN-D4": -19.2, "ωB97M(2)": -21.4, "CCSD(T)": -21.0}, "spread_across_methods_in_powers_of_ten": 2.6, "in_ωB97M-V": {"set_by": "the products' parting", "ΔH_kJ_per_mol": 373, "log10_of_the_prefactor_of_exp(−ΔH/RT)_per_s": 19.4}}, "300 °C": {"log10_of_the_rate_per_s": {"ωB97M-V": -14.5, "PBE0-D3(BJ)": -12.7, "r²SCAN-D4": -12.4, "ωB97M(2)": -14.2, "CCSD(T)": -13.9}, "spread_across_methods_in_powers_of_ten": 2.1, "in_ωB97M-V": {"set_by": "the products' parting", "ΔH_kJ_per_mol": 372, "log10_of_the_prefactor_of_exp(−ΔH/RT)_per_s": 19.4}}, "400 °C": {"log10_of_the_rate_per_s": {"ωB97M-V": -9.4, "PBE0-D3(BJ)": -7.9, "r²SCAN-D4": -7.6, "ωB97M(2)": -9.1, "CCSD(T)": -8.9}, "spread_across_methods_in_powers_of_ten": 1.8, "in_ωB97M-V": {"set_by": "the products' parting", "ΔH_kJ_per_mol": 371, "log10_of_the_prefactor_of_exp(−ΔH/RT)_per_s": 19.4}}}, "species": [{"species": "Al(SMe)3", "name": "tris(methanethiolato)aluminium", "formula": "C3H9AlS3", "spin": "singlet", "starts_relaxed": {"by the learned potential": 32, "by DFT, until clearly higher": 1}, "in_PBE0-D3(BJ)": {"bonds_to_the_centre": [{"ligand": "SMe", "count": 3, "distances_Å": {"Al–S": 2.173}, "bond_order": 1.03, "relaxed_force_constant_N_per_m": 225, "ligand's_intrinsic_charge_e": -0.24}], "angles_degrees": {"S–Al–S": [120]}, "centre's_charge_e": {"intrinsic": 0.71, "Bader": 2.25}, "dipole_moment_D": 0.01, "highest_filled_level_eV": -6.98, "orbital_gap_eV": 6.33, "zero_point_energy_kJ_per_mol": 310.5, "entropy_at_298_K_J_per_mol_K": 460, "strongest_harmonic_infrared_bands_[cm⁻¹,km/mol]": [[575, 271], [718, 19], [1352, 24], [1474, 72], [3072, 50]], "atoms_Å": "Al 0.000 0.000 0.000; C 1.543 -0.252 2.651; S 1.532 -1.128 1.049; H 1.818 0.792 2.525; H 2.291 -0.744 3.269; H 0.575 -0.322 3.142; C -2.132 2.196 -0.339; S -0.993 1.663 0.985; H -2.713 3.023 0.066; H -1.584 2.540 -1.212; H -2.810 1.393 -0.622; C 0.575 -1.953 -2.310; S -0.541 -0.535 -2.035; H 1.618 -1.651 -2.242; H 0.376 -2.315 -3.317; H 0.375 -2.753 -1.601"}}, {"species": "Al(SMe)2", "name": "bis(methanethiolato)aluminium", "formula": "C2H6AlS2", "spin": "doublet", "⟨S²⟩_in_ωB97M-V": 0.752, "starts_relaxed": {"by the learned potential": 32, "by DFT, until clearly higher": 2}, "in_PBE0-D3(BJ)": {"bonds_to_the_centre": [{"ligand": "SMe", "count": 2, "distances_Å": {"Al–S": 2.19}, "bond_order": 1.1, "relaxed_force_constant_N_per_m": 202, "ligand's_intrinsic_charge_e": -0.23}], "angles_degrees": {"S–Al–S": [115]}, "centre's_charge_e": {"intrinsic": 0.46, "Bader": 1.48}, "centre's_intrinsic_spin_population": 0.84, "dipole_moment_D": 1.64, "highest_filled_level_eV": -5.85, "orbital_gap_eV": 3.15, "zero_point_energy_kJ_per_mol": 205.6, "entropy_at_298_K_J_per_mol_K": 397, "strongest_harmonic_infrared_bands_[cm⁻¹,km/mol]": [[438, 29], [527, 98], [969, 18], [1472, 42], [3072, 40]], "atoms_Å": "Al 0.000 0.000 0.000; C 1.667 2.522 -0.793; S 0.093 1.753 -1.308; H 1.774 3.435 -1.378; H 1.652 2.776 0.264; H 2.508 1.865 -1.002; C 1.283 -1.756 2.288; S 1.693 -0.230 1.380; H 0.316 -1.678 2.779; H 1.295 -2.620 1.627; H 2.054 -1.881 3.046"}}, {"species": "SMe", "name": "methanethiyl radical", "formula": "CH3S", "smiles": "C[S]", "spin": "doublet", "⟨S²⟩_in_ωB97M-V": 0.753}], "run_times": ["search over shapes, conformers and spins, with the learned potential OrbMol-v2, 3 runs (5 to 16 atoms): 11 to 94 s each on 4 vCPUs (AMD EPYC, Intel Xeon).", "PBE0-D3(BJ) relaxations and vibrations, in our DFT code (16 atoms): 117 s on 8 vCPUs (AMD EPYC).", "single points in four functionals, with PBE0's charges and bond orders, in our DFT code (16 atoms): 73 s on 8 vCPUs (AMD EPYC).", "PBE0-D3(BJ) relaxations and vibrations, in our DFT code, 2 runs (5 to 11 atoms): 32 to 162 s each on 4 vCPUs (AMD EPYC).", "single points in four functionals, with PBE0's charges and bond orders, in our DFT code, 2 runs (5 to 11 atoms): 24 to 65 s each on 4 vCPUs (AMD EPYC).", "CCSD(T) in a triple-zeta basis, and MP2 in a quadruple-zeta one, in our DFT code, 2 runs (11 to 16 atoms): 150 to 190 s each on 16 vCPUs (AMD EPYC).", "CCSD(T) in a triple-zeta basis, and MP2 in a quadruple-zeta one, in our DFT code (5 atoms): 15 s on 4 vCPUs (AMD EPYC).", "PBE0-D3(BJ) single points of the two unrelaxed fragments, in our DFT code (11 atoms): 10 s on 4 vCPUs (AMD EPYC)."]}